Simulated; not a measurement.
{"formula": "MgCu2", "space_group": "Fd-3m", "property": "sound speeds, the Debye temperature, and rough estimates of the thermal conductivity", "method": {"name": "Christoffel's equation for sound, starting from the crystal as relaxed in PBEsol", "program": "dft", "run_in": "PBEsol", "by_quantity": ["Debye temperature, longitudinal speed of sound, transverse speed of sound: PBEsol, from the elastic constants"], "in_general": "The elastic constants, from strained cells in the ground state's own method, give the speeds and the Debye temperature. Cahill's model gives the conductivity of a glass, and Slack's formula a rough one for the crystal, with no scattering calculated and the anharmonicity guessed from Poisson's ratio. In our test on 51 measured crystals, with r²SCAN's elastic constants, Slack's was typically off by a factor of 2.6, either way. The ground state's own program gives the stresses. Our own scripts fit the elastic constants to them, and apply the published formulas.", "as_run": ["The strained cells have a Gaussian smearing of 0.1 eV, on a k-mesh whose supercell is about 100 Å across."]}, "structure": {"origin_choice": 2, "cell": {"a": 6.934}, "sites": [["Mg", "8a", 0.125, 0.125, 0.125], ["Cu", "16d", 0.5, 0.5, 0.5]], "relaxed_in": "PBEsol", "starting_structure": "a measured one from the Crystallography Open Database"}, "values": {"longitudinal_sound_speed_of_a_polycrystal_in_km/s": 5.2, "shear_sound_speed_of_a_polycrystal_in_km/s": 2.68, "Debye_mean_of_the_sound_speeds_in_km/s": 2.99, "highest_sound_speed_in_any_direction_in_km/s": 5.37, "lowest_sound_speed_in_any_direction_in_km/s": 2.35, "acoustic_impedance_of_a_polycrystal_in_MRayl": 31.3, "Debye_temperature_from_the_elastic_constants_in_K": 370, "least_lattice_thermal_conductivity_at_300_K_by_Cahill's_model_in_W/(m_K)": 0.91, "lattice_thermal_conductivity_at_300_K_by_Slack's_formula_in_W/(m_K)": null}, "notes_on_the_results": {"notes": ["Sound, from the elastic constants by the DFT code's PBEsol: in a polycrystal 5.20 km/s lengthwise and 2.68 in shear, from a bulk modulus of 105 GPa, a shear modulus of 43.2 GPa and a density of 6.03 g/cm³. Its acoustic impedance is 31.3 MRayl.", "The three waves' speeds in km/s are 4.98, 2.92 and 2.92 along a. Over all directions they range from 2.35 to 5.37.", "Debye temperature: 370 K, from a mean speed of 2.99 km/s, which is over the single crystal's directions and weights the slowest waves most.", "Cahill's model gives 0.91 W/(m K) at 300 K for the conductivity that its lattice would have as a glass, which is roughly the least that it could have.", "In PBEsol it is a metal, whose electrons carry and scatter heat, so Slack's estimate is left out.", "The strained cells have a Gaussian smearing of 0.1 eV, on a k-mesh whose supercell is about 100 Å across. A Gaussian smearing of 0.1 eV, as here, can hide a softness that comes from flat bands at the Fermi level, and this calculation tests neither that width nor its k-mesh."]}, "run_times": {"this_calculation": ["PBEsol relaxation in a fixed cell for the elastic constants, 2 runs (6 atoms, 21×21×21 k-mesh): 4.0 min (2 steps) and 5.7 min (3 steps) on 4 vCPUs (Intel Xeon)."]}}